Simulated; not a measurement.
{"formula": "ZnC4O4·2H2O", "space_group": "C2/c", "property": "electronic permittivity and Born charges", "method": {"name": "HSE06 perturbation theory, with the ions held, on the structure from r²SCAN", "program": "dft", "known_error": "In our tests of HSE06 on 19 crystals without moments, the electronic permittivity was typically 2% from the measured one, and at worst 35% too low, but no tested crystal was molecular or hydrogen-bonded."}, "notes": ["The indices and the reflectance, at normal incidence, hold well below the gap and above the vibrations, and the polarisability is by Clausius and Mossotti's relation. A single permittivity is a mean over directions, and the single index and the reflectance follow from the mean electronic permittivity. The principal indices are listed lowest first, and the birefringence is their spread.", "Tensors have x along a and y in the plane of a and b, and a Born tensor is that of the atom at its site's listed position, with a row for each direction of the field. An element's sites are numbered in the structure's order.", "The structure's stability wasn't tested in HSE06.", "The remaining notes are on the crystal's structure and ground state.", "The gap in r²SCAN is typically 20 to 30% too narrow, by our tests."], "structure": {"cell": {"a": 13.133, "b": 7.17, "c": 7.753, "beta": 123.65}, "sites": [["Zn", "4c", 0.25, 0.25, 0], ["H", "8f", 0.0268, 0.1862, 0.941], ["H", "8f", 0.1388, 0.0782, 0.1329], ["C", "8f", 0.0417, 0.3716, 0.3401], ["C", "8f", 0.1397, 0.3817, 0.5564], ["O", "8f", 0.1068, 0.1293, 0.9952], ["O", "8f", 0.1257, 0.2876, 0.6797], ["O", "8f", 0.2301, 0.4824, 0.6057]], "relaxed_in": "r²SCAN", "starting_structure": "a measured one from the Crystallography Open Database"}, "values": {"electronic_permittivity": 2.64, "refractive_index": 1.62, "principal_refractive_indices": [1.509, 1.548, 1.799], "birefringence": 0.29, "reflectance_below_the_gap": 0.057, "electronic_polarisability_Å3_per_formula_unit": 12.8, "electronic_permittivity_tensor": [[2.44, 0, 0.19], [0, 2.28, 0], [0.19, 0, 3.19]], "born_charges_e": [{"site": "Zn", "mean": 2.54, "tensor": [[2.33, -0.48, -0.31], [-0.25, 2.45, -0.2], [0.04, -0.45, 2.83]]}, {"site": "H1", "mean": 0.61, "tensor": [[0.87, -0.31, 0.32], [-0.26, 0.53, -0.12], [0.11, -0.05, 0.43]]}, {"site": "H2", "mean": 0.61, "tensor": [[0.36, -0.09, 0.29], [-0.02, 0.51, -0.15], [0.24, -0.15, 0.97]]}, {"site": "C1", "mean": -0.33, "tensor": [[-0.13, -0.01, -0.15], [-0.03, -0.04, 0], [-0.13, 0, -0.8]]}, {"site": "C2", "mean": 2.07, "tensor": [[1.98, 1.06, 0.14], [1.23, 1.42, -0.2], [0, -0.36, 2.79]]}, {"site": "O1", "mean": -1.13, "tensor": [[-1.24, 0.13, -0.33], [0.03, -1.0, 0.18], [-0.17, 0.19, -1.14]]}, {"site": "O2", "mean": -1.59, "tensor": [[-1.4, -0.51, 0.32], [-0.61, -1.18, 0.61], [0.34, 0.59, -2.19]]}, {"site": "O3", "mean": -1.51, "tensor": [[-1.6, -0.84, -0.43], [-0.85, -1.46, -0.12], [-0.42, -0.08, -1.46]]}]}, "ground_state": {"method": "r²SCAN", "program": "dft", "energy_above_hull_meV_per_atom": 222, "magnetic_order": "none"}, "run_times": {"this_property": ["HSE06 single point (30 atoms, 2×2×2 k-mesh): 15 s on 16 vCPUs (Intel Xeon).", "HSE06 DFPT permittivity and Born charges with their ground state (30 atoms, 2×2×2 k-mesh, further k-points of its own for the field's response): 78 s on 16 vCPUs (Intel Xeon).", "Together these used 25 vCPU-minutes."]}}